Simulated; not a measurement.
{"layers_of": "NO", "formula": "NO", "series": "Only the coverage changes.", "face": "Mo(110)", "about": "Part of a network of reactions for the thermal atomic layer deposition of Mo on itself. The slab was cut from the crystal at rev-vdW-DF2's lattice (a = 3.149 Å), and is 6.7 Å thick, with its lowest 50% of atoms held. In rev-vdW-DF2's tests of this slab with Cl, CO and an adatom, a finer k-mesh than the energies' moved an energy of adsorption by up to 0.03 eV (1.5%), a wider cell (where the site was the same) by 0.02 eV (0.8%), and more held layers by 0.02 eV (0.9%), where the percentages are of those energies' mean size. ", "method": "Plane-wave PAW DFT in our DFT code. rev-vdW-DF2 made the structures and vibrations, from starts that learned potentials proposed, and r²SCAN+rVV10, optB88-vdW and RPBE are single points on those structures. optB88-vdW is close kin to rev-vdW-DF2, so their agreement shows little. RPBE has no dispersion, so it binds large fragments too weakly, to the slab and to each other. A star marks what is adsorbed. Energies are electronic, with no zero-point energy unless they say so. PET-MAD ran with D3 dispersion. The slab is Mo64, with its lowest 32 atoms held, in a cell of 1.12 nm² by 25 Å, with a dipole correction. Its k-mesh is 2×2 shifted for structures and 3×3 for energies, which are extrapolated from a Gaussian smearing of 0.2 eV. Each energy had a search for lower electronic states. rev-vdW-DF2's also tested for a magnet, and the other methods have spin only where it found one. Each layer is the lowest that was found with every copy whole and touching the slab, and with no atom of the slab over about 1.8 Å from its site. It has to repeat with the cell, so an order that doesn't fit is missed. Copies may not come within bonding distance, of about 1.25 single bonds, except by metal, Si or B atoms, or as bare P. Nothing here tests a layer against breaking up, or against a compound of the film.", "known_errors": ["Against 9 binding energies of H, O and small molecules on Ru, Rh and Ir, derived from measurements, the mean absolute error was 0.33 eV (29% of the mean size) in rev-vdW-DF2, 0.49 (43%) in r²SCAN+rVV10, 0.33 (29%) in optB88-vdW and 0.29 (25%) in RPBE. In rev-vdW-DF2, all of them were too strong. RPBE's error is mostly that of NH₃ and two alkanes, which it binds too weakly or not at all. In rev-vdW-DF2, 7 differences between them of over 0.2 eV (0.61 on average) were 25% off, and 100% had the right sign. So rev-vdW-DF2 missed our pass mark (0.2 eV and 25%, with differences under 50% off and 85% right in sign). Trends between faces are barely tested. No measured case had a halogen, a precursor or a large ligand, or was on Mo or a compound.", "Against the 7 densest layers seen in vacuum on Ru and Rh, the mean absolute error was 0.10 of a layer (17% of the mean size) in rev-vdW-DF2, 0.14 (23%) in r²SCAN+rVV10, 0.10 (17%) in optB88-vdW and 0.08 (14%) in RPBE. Ours end where one more molecule binds by under 30 kT, partly at assumed temperatures, and Cl's and Br's were 56% and 31% too dense in rev-vdW-DF2, though slow sticking may limit the measured ones. Against 2 measured falls of binding with coverage on Ru, the mean absolute error was 0.18 eV (41% of the mean size) in rev-vdW-DF2, 0.15 (34%) in r²SCAN+rVV10, 0.18 (40%) in optB88-vdW and 0.07 (16%) in RPBE. So rev-vdW-DF2 met our pass mark (20% in the layers, and 0.2 eV and 50% in the falls). No measured case was of a large ligand, or on Mo or a compound.", "For 42 random fragments and faces, a search twice as long from another seed differed by 0.010 eV a copy on average over 216 counts (4% of their mean change with coverage), and 0.24 at worst, where no atom of the slab had moved by over 0.8 Å. Where one had, it was 0.037 eV a copy on average over 69 counts (11% of their mean change with coverage), and 0.23 at worst.", "In 54 random cases with no spin in the narrower cells, VASP's r²SCAN+rVV10 gave the changes in a copy's mean energy with coverage within 0.011 eV of this program's on average (2.4% of their mean size), and 0.05 eV at worst."], "search": "At each count the learned potential PET-MAD began 64 to 96 relaxations, of ordered and random arrangements and of changes to the lowest. Another learned potential also ranked the lowest, with short anneals. DFT relaxed up to 4 of each count, and a lower one may exist.", "reaction": "NO(g) → NO*", "how_to_read": "A further copy's energy is the mean for those added since the row before. Structures have z from the clean slab's highest atom. Only the last listed copy vibrates, with everything else still, and it needn't be a typical one.", "clean_face_in_rev-vdW-DF2": {"sides_Å": [[10.91, 0.0], [-3.64, 10.28]], "repeats_of_its_smallest_cell": 16, "work_function_eV": 4.84, "highest_atoms_Å": "Mo 0.00 0.00 -2.14; Mo -0.91 2.57 -2.14; Mo -1.82 5.14 -2.14; Mo -2.73 7.71 -2.14; Mo 2.73 0.00 -2.14; Mo 1.82 2.57 -2.14; Mo 0.91 5.14 -2.14; Mo 0.00 7.71 -2.14; Mo 5.45 0.00 -2.14; Mo 4.54 2.57 -2.14; Mo 3.64 5.14 -2.14; Mo 2.73 7.71 -2.14; Mo 8.18 0.00 -2.14; Mo 7.27 2.57 -2.14; Mo 6.36 5.14 -2.14; Mo 5.45 7.71 -2.14; Mo 0.91 1.28 0.00; Mo 0.00 3.86 0.00; Mo -0.91 6.43 0.00; Mo -1.82 9.00 0.00; Mo 3.64 1.29 0.00; Mo 2.73 3.86 0.00; Mo 1.82 6.43 0.00; Mo 0.91 9.00 0.00; Mo 6.36 1.29 0.00; Mo 5.45 3.86 0.00; Mo 4.54 6.43 0.00; Mo 3.64 9.00 0.00; Mo 9.09 1.29 0.00; Mo 8.18 3.86 0.00; Mo 7.27 6.43 0.00; Mo 6.36 9.00 0.00"}, "layers": [{"copies": 1, "per_nm²": 0.9, "each_further_copy_eV": {"rev-vdW-DF2": -3.82, "r²SCAN+rVV10": -3.96, "optB88-vdW": -3.8, "RPBE": -2.97, "range": "0.99 eV, 27% of their mean size (0.16 eV without RPBE)", "signs": "agree"}, "in_rev-vdW-DF2": {"copies_by_their_bonds": {"N to 3 Mo; O to 2 Mo": 1}, "bonds_to_the_slab_Å": {"N–Mo": "1.98 to 2.24", "O–Mo": "2.05 to 2.25"}, "mean_bader_charge_e": -1.42, "work_function_eV": 4.97, "largest_move_of_a_slab_atom_Å": 0.11, "the_last_copy's_wavenumbers_cm-1": "193 261 344 390 522 639", "structure_Å": "N -1.55 4.72 1.24; O -2.06 6.05 1.63"}}, {"copies": 4, "per_nm²": 3.6, "each_further_copy_eV": {"rev-vdW-DF2": -3.91, "r²SCAN+rVV10": -4.09, "optB88-vdW": -3.87, "RPBE": -3.05, "range": "1.04 eV, 28% of their mean size (0.22 eV without RPBE)", "signs": "agree"}, "mean_of_all_copies_eV": {"rev-vdW-DF2": -3.89, "r²SCAN+rVV10": -4.05, "optB88-vdW": -3.86, "RPBE": -3.03}, "in_rev-vdW-DF2": {"copies_by_their_bonds": {"N to 3 Mo; O to 2 Mo": 4}, "bonds_to_the_slab_Å": {"N–Mo": "1.98 to 2.20", "O–Mo": "2.06 to 2.24"}, "to_the_nearest_other_copy_Å": "4.06", "mean_bader_charge_e": -1.4, "work_function_eV": 5.36, "largest_move_of_a_slab_atom_Å": 0.11, "the_last_copy's_wavenumbers_cm-1": "186 267 351 392 523 691", "structure_Å": "N 0.23 -0.36 1.26; O -0.32 0.94 1.65; N -1.59 4.78 1.26; O -2.13 6.09 1.66; N 5.69 -0.36 1.26; O 5.14 0.94 1.66; N 3.87 4.78 1.26; O 3.32 6.08 1.66"}}, {"copies": 6, "per_nm²": 5.3, "each_further_copy_eV": {"rev-vdW-DF2": -3.35, "r²SCAN+rVV10": -3.48, "optB88-vdW": -3.28, "RPBE": -2.42, "range": "1.06 eV, 34% of their mean size (0.20 eV without RPBE)", "signs": "agree"}, "mean_of_all_copies_eV": {"rev-vdW-DF2": -3.71, "r²SCAN+rVV10": -3.86, "optB88-vdW": -3.67, "RPBE": -2.83}, "in_rev-vdW-DF2": {"copies_by_their_bonds": {"N to 3 Mo; O to 2 Mo": 6}, "bonds_to_the_slab_Å": {"N–Mo": "1.97 to 2.23", "O–Mo": "2.05 to 2.31"}, "to_the_nearest_other_copy_Å": "2.92 to 3.15", "mean_bader_charge_e": -1.36, "work_function_eV": 5.62, "largest_move_of_a_slab_atom_Å": 0.26, "the_last_copy's_wavenumbers_cm-1": "219 285 388 448 573 732", "structure_Å": "N 2.13 2.15 1.31; O 1.63 3.46 1.70; N 4.98 7.83 1.32; O 6.39 7.84 1.69; N 6.83 4.97 1.29; O 5.43 4.96 1.69; N 9.68 2.96 1.29; O 10.14 1.65 1.71; N -0.35 8.05 1.23; O 0.25 6.77 1.65; N 5.81 -0.35 1.26; O 5.35 0.94 1.72"}}, {"copies": 8, "per_nm²": 7.1, "each_further_copy_eV": {"rev-vdW-DF2": -2.73, "r²SCAN+rVV10": -2.88, "optB88-vdW": -2.63, "RPBE": -1.74, "range": "1.14 eV, 46% of their mean size (0.25 eV without RPBE)", "signs": "agree"}, "mean_of_all_copies_eV": {"rev-vdW-DF2": -3.46, "r²SCAN+rVV10": -3.62, "optB88-vdW": -3.41, "RPBE": -2.56}, "in_rev-vdW-DF2": {"copies_by_their_bonds": {"N to 3 Mo; O to 2 Mo": 8}, "bonds_to_the_slab_Å": {"N–Mo": "2.00 to 2.14", "O–Mo": "2.11 to 2.21"}, "to_the_nearest_other_copy_Å": "2.81", "mean_bader_charge_e": -1.28, "work_function_eV": 5.88, "largest_move_of_a_slab_atom_Å": 0.16, "the_last_copy's_wavenumbers_cm-1": "243 315 392 441 537 794", "structure_Å": "N 2.46 8.08 1.28; O 3.06 6.87 1.74; N 0.64 5.51 1.28; O 1.24 4.30 1.74; N 4.28 10.65 1.28; O 4.88 9.44 1.74; N 6.63 4.78 1.28; O 6.03 5.98 1.74; N 2.99 -0.37 1.28; O 2.39 0.84 1.74; N 4.81 2.20 1.28; O 4.21 3.41 1.74; N 9.73 2.94 1.28; O 10.33 1.73 1.74; N -2.46 7.35 1.28; O -3.06 8.55 1.74"}}, {"copies": 10, "per_nm²": 8.9, "each_further_copy_eV": {"rev-vdW-DF2": -1.88, "r²SCAN+rVV10": -1.73, "optB88-vdW": -1.79, "RPBE": -1.15, "range": "0.73 eV, 45% of their mean size (0.15 eV without RPBE)", "signs": "agree"}, "mean_of_all_copies_eV": {"rev-vdW-DF2": -3.15, "r²SCAN+rVV10": -3.24, "optB88-vdW": -3.08, "RPBE": -2.27}, "in_rev-vdW-DF2": {"copies_by_their_bonds": {"N to 3 Mo; O to 1 Mo": 6, "N to 4 Mo; O to 2 Mo": 2, "N to 3 Mo; O to 2 Mo": 1, "N to 3 Mo": 1}, "bonds_to_the_slab_Å": {"N–Mo": "1.98 to 2.47", "O–Mo": "2.02 to 2.23"}, "to_the_nearest_other_copy_Å": "2.57 to 2.86", "mean_bader_charge_e": -1.08, "work_function_eV": 6.47, "largest_move_of_a_slab_atom_Å": 0.52, "the_last_copy_is_bonded": "N to 3 Mo; O to 1 Mo", "the_last_copy's_wavenumbers_cm-1": "229 287 417 499 570 1031", "structure_Å": "N -0.66 8.31 1.29; O -1.52 8.91 2.11; N 1.12 4.86 1.29; O 0.64 6.09 1.78; N 8.62 5.85 1.44; O 8.55 4.76 2.24; N 3.24 7.22 1.34; O 3.38 8.32 2.09; N 1.51 10.19 1.51; O 1.56 10.25 2.71; N 4.35 4.59 1.36; O 5.22 3.96 2.16; N 7.45 2.51 0.87; O 7.61 1.48 1.80; N 10.74 0.13 0.83; O 10.56 1.11 1.81; N 2.45 2.34 1.40; O 3.31 1.61 2.10; N 5.99 7.09 1.40; O 6.09 8.17 2.20"}}, {"copies": 12, "per_nm²": 10.7, "each_further_copy_eV": {"rev-vdW-DF2": -1.89, "r²SCAN+rVV10": -1.77, "optB88-vdW": -1.85, "RPBE": -1.29, "range": "0.60 eV, 35% of their mean size (0.12 eV without RPBE)", "signs": "agree"}, "mean_of_all_copies_eV": {"rev-vdW-DF2": -2.94, "r²SCAN+rVV10": -2.99, "optB88-vdW": -2.88, "RPBE": -2.11}, "in_rev-vdW-DF2": {"copies_by_their_bonds": {"N to 3 Mo": 4, "N to 3 Mo; O to 1 Mo": 3, "N to 4 Mo; O to 2 Mo": 2, "N to 1 Mo": 1, "N to 2 Mo": 1, "N to 3 Mo; O to 2 Mo": 1}, "bonds_to_the_slab_Å": {"N–Mo": "1.88 to 2.64", "O–Mo": "2.00 to 2.26"}, "to_the_nearest_other_copy_Å": "2.65 to 2.91", "mean_bader_charge_e": -0.87, "work_function_eV": 6.7, "largest_move_of_a_slab_atom_Å": 0.52, "the_last_copy_is_bonded": "N to 3 Mo; O to 1 Mo", "the_last_copy's_wavenumbers_cm-1": "249 315 451 521 552 1014", "structure_Å": "N 8.58 5.76 1.50; O 8.57 5.58 2.71; N -0.65 8.13 1.52; O -0.60 8.08 2.74; N 2.99 3.55 1.89; O 3.04 3.45 3.05; N 2.14 0.60 1.48; O 2.26 0.51 2.69; N 4.68 10.22 1.01; O 4.92 9.14 1.83; N 7.56 8.63 1.60; O 7.62 8.46 2.79; N 4.75 0.20 1.38; O 5.69 0.71 2.19; N 5.80 5.56 1.35; O 5.73 4.49 2.12; N 2.41 7.88 1.35; O 3.06 6.67 1.76; N 10.67 1.75 1.68; O 10.77 1.84 2.88; N 7.28 2.63 0.81; O 8.19 2.79 1.85; N 0.41 5.60 1.38; O 0.24 4.49 2.14"}}, {"copies": 16, "per_nm²": 14.3, "each_further_copy_eV": {"rev-vdW-DF2": -1.76, "r²SCAN+rVV10": -1.61, "optB88-vdW": -1.76, "RPBE": -1.06, "range": "0.70 eV, 45% of their mean size (0.15 eV without RPBE)", "signs": "agree"}, "mean_of_all_copies_eV": {"rev-vdW-DF2": -2.64, "r²SCAN+rVV10": -2.65, "optB88-vdW": -2.6, "RPBE": -1.85}, "in_rev-vdW-DF2": {"copies_by_their_bonds": {"N to 2 Mo": 16}, "bonds_to_the_slab_Å": {"N–Mo": "2.05 to 2.06"}, "to_the_nearest_other_copy_Å": "2.72 to 2.73", "mean_bader_charge_e": -0.55, "work_function_eV": 6.9, "largest_move_of_a_slab_atom_Å": 0.12, "the_last_copy's_wavenumbers_cm-1": "121 256 391 422 523 1546", "structure_Å": "N 7.73 5.14 1.66; O 7.73 5.14 2.86; N -1.36 7.71 1.66; O -1.36 7.71 2.86; N 5.00 5.14 1.66; O 5.01 5.14 2.86; N 1.37 0.00 1.66; O 1.37 0.00 2.85; N 6.82 0.00 1.66; O 6.82 0.00 2.86; N -0.45 5.14 1.66; O -0.45 5.14 2.86; N 2.28 5.14 1.66; O 2.28 5.14 2.85; N 5.91 2.57 1.66; O 5.91 2.57 2.86; N 1.37 7.71 1.66; O 1.37 7.71 2.86; N 8.64 2.57 1.66; O 8.64 2.57 2.86; N 3.18 2.57 1.66; O 3.19 2.57 2.86; N 4.09 0.00 1.66; O 4.09 0.00 2.86; N 0.46 2.57 1.66; O 0.46 2.57 2.85; N 4.09 7.71 1.66; O 4.09 7.71 2.85; N 9.55 0.00 1.66; O 9.55 0.00 2.85; N 6.82 7.71 1.66; O 6.82 7.71 2.85"}}, {"copies": 17, "per_nm²": 15.2, "each_further_copy_eV": {"rev-vdW-DF2": 0.28, "r²SCAN+rVV10": 0.34, "optB88-vdW": 0.45, "RPBE": 1.74, "range": "1.46 eV, 208% of their mean size (0.17 eV without RPBE)", "signs": "agree"}, "mean_of_all_copies_eV": {"rev-vdW-DF2": -2.47, "r²SCAN+rVV10": -2.47, "optB88-vdW": -2.42, "RPBE": -1.64}, "in_rev-vdW-DF2": {"copies_by_their_bonds": {"N to 2 Mo": 15, "N to 3 Mo": 2}, "bonds_to_the_slab_Å": {"N–Mo": "2.00 to 2.61"}, "to_the_nearest_other_copy_Å": "2.34 to 2.64", "mean_bader_charge_e": -0.53, "work_function_eV": 6.79, "largest_move_of_a_slab_atom_Å": 0.23, "the_last_copy_is_bonded": "N to 2 Mo", "the_last_copy's_wavenumbers_cm-1": "245 302 386 505 552 1575", "structure_Å": "N 3.13 2.67 1.66; O 3.12 2.64 2.86; N 6.27 2.86 1.65; O 6.36 2.92 2.85; N 1.19 -0.01 1.70; O 1.13 0.00 2.89; N 4.05 7.70 1.64; O 4.04 7.69 2.84; N 1.41 7.62 1.66; O 1.43 7.64 2.86; N -1.72 7.42 1.65; O -1.81 7.36 2.85; N 8.77 2.59 1.65; O 8.81 2.60 2.84; N 0.50 2.59 1.64; O 0.51 2.59 2.84; N 4.98 5.18 1.64; O 4.97 5.16 2.84; N 9.54 0.00 1.63; O 9.54 0.00 2.82; N 2.27 5.14 1.64; O 2.27 5.14 2.83; N 7.73 5.14 1.66; O 7.73 5.14 2.85; N 6.68 7.70 1.65; O 6.64 7.69 2.84; N -0.43 5.11 1.64; O -0.42 5.12 2.84; N 4.81 0.95 1.70; O 4.82 0.91 2.89; N 6.99 0.01 1.70; O 7.05 0.00 2.89; N -0.26 9.33 1.70; O -0.28 9.37 2.89"}}, {"copies": 18, "per_nm²": 16.0, "each_further_copy_eV": {"rev-vdW-DF2": -0.31, "r²SCAN+rVV10": -0.32, "optB88-vdW": -0.16, "RPBE": 1.17, "range": "1.49 eV, 304% of their mean size (0.16 eV without RPBE)", "signs": "differ, but only by RPBE's"}, "mean_of_all_copies_eV": {"rev-vdW-DF2": -2.35, "r²SCAN+rVV10": -2.35, "optB88-vdW": -2.29, "RPBE": -1.48}, "in_rev-vdW-DF2": {"copies_by_their_bonds": {"N to 2 Mo": 14, "N to 3 Mo": 4}, "bonds_to_the_slab_Å": {"N–Mo": "2.00 to 2.62"}, "to_the_nearest_other_copy_Å": "2.33 to 2.57", "mean_bader_charge_e": -0.52, "work_function_eV": 6.75, "largest_move_of_a_slab_atom_Å": 0.22, "the_last_copy_is_bonded": "N to 3 Mo", "the_last_copy's_wavenumbers_cm-1": "262 287 373 492 540 1528", "structure_Å": "N 8.59 2.62 1.65; O 8.58 2.57 2.84; N 7.60 8.79 1.71; O 7.61 8.75 2.90; N 5.12 9.20 1.71; O 5.12 9.24 2.90; N 1.87 0.32 1.66; O 1.94 0.38 2.85; N 6.75 0.10 1.70; O 6.73 0.12 2.89; N -0.53 5.11 1.63; O -0.56 5.09 2.82; N 6.06 6.85 1.63; O 6.06 6.89 2.83; N 3.30 2.58 1.64; O 3.34 2.59 2.83; N -1.29 7.62 1.70; O -1.27 7.59 2.89; N 5.99 2.61 1.63; O 6.01 2.63 2.82; N 7.77 5.10 1.65; O 7.78 5.15 2.84; N 2.15 5.13 1.64; O 2.11 5.12 2.83; N 0.58 10.27 1.62; O 0.61 10.26 2.81; N 3.59 7.39 1.66; O 3.51 7.33 2.85; N 1.24 7.72 1.62; O 1.21 7.74 2.81; N 4.68 4.85 1.63; O 4.60 4.81 2.83; N 0.77 2.86 1.63; O 0.85 2.90 2.83; N 10.30 0.86 1.63; O 10.30 0.82 2.83"}}, {"copies": 20, "per_nm²": 17.8, "each_further_copy_eV": {"rev-vdW-DF2": -0.3, "r²SCAN+rVV10": -0.16, "optB88-vdW": -0.14, "RPBE": 1.3, "range": "1.60 eV, 337% of their mean size (0.16 eV without RPBE)", "signs": "differ, but only by RPBE's"}, "mean_of_all_copies_eV": {"rev-vdW-DF2": -2.14, "r²SCAN+rVV10": -2.13, "optB88-vdW": -2.08, "RPBE": -1.2}, "in_rev-vdW-DF2": {"copies_by_their_bonds": {"N to 2 Mo": 12, "N to 3 Mo": 8}, "bonds_to_the_slab_Å": {"N–Mo": "2.04 to 2.33"}, "to_the_nearest_other_copy_Å": "2.33 to 2.43", "mean_bader_charge_e": -0.52, "work_function_eV": 6.86, "largest_move_of_a_slab_atom_Å": 0.42, "the_last_copy_is_bonded": "N to 2 Mo", "the_last_copy's_wavenumbers_cm-1": "246 303 396 506 580 1592", "structure_Å": "N 7.38 8.37 1.57; O 7.41 8.39 2.78; N 4.45 4.49 1.58; O 4.43 4.47 2.78; N 3.54 7.06 1.58; O 3.52 7.04 2.78; N 8.29 5.80 1.57; O 8.31 5.82 2.78; N 6.83 3.86 1.62; O 6.83 3.86 2.80; N 5.01 9.00 1.62; O 5.01 9.00 2.80; N 2.08 4.94 1.67; O 2.06 4.92 2.86; N -1.14 7.92 1.67; O -1.13 7.94 2.86; N 5.36 1.92 1.57; O 5.34 1.90 2.78; N 10.11 0.66 1.57; O 10.13 0.68 2.78; N 9.20 3.23 1.57; O 9.22 3.25 2.77; N 2.63 9.63 1.58; O 2.61 9.61 2.78; N 1.17 7.51 1.67; O 1.15 7.49 2.86; N -0.23 5.35 1.67; O -0.22 5.37 2.86; N 1.58 0.21 1.67; O 1.60 0.23 2.86; N 2.98 2.37 1.67; O 2.97 2.35 2.86; N 7.74 1.29 1.62; O 7.74 1.29 2.80; N 0.26 10.08 1.67; O 0.24 10.06 2.86; N 0.68 2.78 1.67; O 0.69 2.80 2.86; N 5.92 6.43 1.62; O 5.92 6.43 2.80"}}], "denser_layers": "The search stopped once further copies bound over 3.5 eV more weakly than a lone one on PET-MAD. The last rows may lie past any real saturation.", "unevenness": "In rev-vdW-DF2 these counts lie above patches of a thinner and a denser layer: 17 (0.44 eV a cell), 18 (0.29 eV a cell). Either the copies gather into islands, or the cell or the search missed a lower arrangement.", "lower_structures": ["In rev-vdW-DF2, with 17 in the cell, a start in which a copy broke up ended 1.84 eV a cell lower, so that layer is at best metastable."], "whether_the_methods_agree_on_further_copies": {"margin_eV": 0.05, "on_each_member's_sign": {"agree": 8, "disagree": 2}, "on_each_pair's_order": {"agree": 42, "disagree": 0, "too_close_to_tell": 3}}, "run_times": ["a search for a fragment's layers with the learned potential PET-MAD (104 atoms): 3,254 s on 16 vCPUs (AMD EPYC).", "anneals by molecular dynamics, and relaxations with a learned potential, and not DFT, 10 runs (66 to 104 atoms): 99 to 138 s each on one shared H100.", "relaxations with a learned potential, and not DFT, 10 runs (66 to 104 atoms): 1 to 3 s each on one shared H100.", "rev-vdW-DF2 relaxation of a slab in our DFT code, 42 runs (64 to 104 atoms): 29 to 172 s each on 16 vCPUs (AMD EPYC).", "rev-vdW-DF2 single point on a slab in our DFT code, with a search for lower electronic states, 12 runs (64 to 104 atoms): 20 to 346 s each on 16 vCPUs (AMD EPYC).", "r²SCAN+rVV10 single point on a slab in our DFT code, with a search for lower electronic states, 11 runs (64 to 104 atoms): 122 to 190 s each on 16 vCPUs (AMD EPYC).", "optB88-vdW single point on a slab in our DFT code, with a search for lower electronic states, 11 runs (64 to 104 atoms): 33 to 61 s each on 16 vCPUs (AMD EPYC).", "RPBE single point on a slab in our DFT code, with a search for lower electronic states, 11 runs (64 to 104 atoms): 33 to 60 s each on 16 vCPUs (AMD EPYC).", "rev-vdW-DF2 force constants of an adsorbate by finite differences in our DFT code, 10 runs (66 to 104 atoms): 142 to 271 s each on 16 vCPUs (AMD EPYC)."]}